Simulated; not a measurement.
{"formula": "ScV2O6", "space_group": "Cm", "property": "a calculation that gave no result", "of": {"calculation": "a slab", "settings": {"faces": 3, "most_electrons": 3000, "hybrid_electrons": 1200, "states": true, "thickness": 12, "hybrid": true}, "face": "(1 1 -2)"}, "method": {"name": "a slab, for the crystal as relaxed in r²SCAN+U (U = 1 eV on V)", "program": "dft"}, "notes": ["The remaining notes are on the crystal's structure and ground state.", "r²SCAN+U can choose the wrong magnetic order, or give one to a crystal that really has none.", "A U can give moments to a compound with one d electron that really has none, as it does the metal SrVO₃, and VO₂, whose ions really pair."], "caution": "Some of these results are doubtful; see the notes after them.", "structure": {"cell": {"a": 9.473, "b": 3.617, "c": 6.552, "beta": 115.88}, "sites": [["Sc", "2a", 0, 0, 0], ["V", "2a", 0.1463, 0, 0.6026], ["V", "2a", 0.7835, 0, 0.3406], ["O", "2a", 0.2289, 0, 0.3635], ["O", "2a", 0.304, 0, 0.8501], ["O", "2a", 0.6087, 0, 0.0609], ["O", "2a", 0.6545, 0, 0.5391], ["O", "2a", 0.9271, 0, 0.2522], ["O", "2a", 0.9847, 0, 0.6646]], "relaxed_in": "r²SCAN+U (U = 1 eV on V)", "starting_structure": "a calculated one from the Alexandria database"}, "ground_state": {"method": "r²SCAN+U", "program": "dft", "energy_above_hull_meV_per_atom": 54, "magnetic_order": "antiferromagnetic"}, "notes_on_the_results": {"notes": ["Those differ slightly, which adds to the error of any difference between the runs, and can by itself fail a check.", "The slab of (1 1 -2) gave no values. A run needed more time or memory than it was given."]}, "run_times": {"this_calculation": ["The learned potential PET-OMat, first guess at the structure, which DFT may not use (18 atoms): 11 s on 4 vCPUs (AMD EPYC).", "The learned potential PET-OMat, screening and relaxations of candidate slabs, 6 runs: from 11 s (at most 96 atoms) to 6.6 min (at most 96 atoms, 12 faces) on 16 vCPUs, summing to 19 min.", "r²SCAN+U single point (90 atoms, 12 k-points, spin-polarised, cell with vacuum): 31 min on 16 vCPUs (Intel Xeon).", "r²SCAN+U single point, 12 runs (spin-polarised): from 6 s (18 atoms, 72 k-points) to 11 min (90 atoms, 72 k-points, cell with vacuum) on 16 vCPUs, summing to 27 min.", "r²SCAN+U single point, out of memory (90 atoms, 77 k-points, spin-polarised, cell with vacuum): 54 s on 32 vCPUs (Intel Xeon).", "r²SCAN+U relaxation in a fixed cell, 3 runs (spin-polarised): from 73 s (18 atoms, 112 k-points, 7 steps) to 8.7 min (162 atoms, 3 k-points, cell with vacuum, 8 steps) on 16 vCPUs (Intel Xeon), summing to 15 min.", "r²SCAN+U single point with band energies, 2 runs (spin-polarised): 15 s (18 atoms, 48 k-points, bands at 1 k-point) and 16 min (162 atoms, 10 k-points, bands at 17 k-points, cell with vacuum) on 16 vCPUs (Intel Xeon).", "HSE06 single point with band energies (18 atoms, 48 k-points, bands at 4 k-points, spin-polarised): 50 s on 16 vCPUs (AMD EPYC).", "HSE06 single point (108 atoms, 3 k-points, spin-polarised, cell with vacuum): 2.9 h on 32 vCPUs (Intel Xeon).", "Together these used 121 vCPU-hours."]}}